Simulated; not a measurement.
{"material": "amorphous Hf₅₉Si₃₀Al₁₁ oxide", "nominal_atomic_percent": {"Al": 3.74, "Hf": 20.03, "O": 66.04, "Si": 10.19}, "how_its_cells_were_made": "The learned potential PET-MAD-S 1.6 cooled 6 melts of about 100 atoms (starting temperature 4300 to 4500 K) at 96 to 99 K/ps, with its pressure corrected to DFT's, to 45% of their starting temperature, and then to 300 K in a few ps. VASP, in r²SCAN+rVV10 without spin, then relaxed each glass's atoms and volume at 0 K. Springs kept the hot anions from pairing. So fast a quench leaves more disorder than a real glass has, and the composition may really crystallise or unmix.", "cell": "Number 4 of 6. One cell's values scatter about the glass's.", "atoms_in_the_cell": {"Al": 4, "Hf": 20, "O": 66, "Si": 10}, "structure": {"method": "A learned potential's quench, last relaxed in r²SCAN+rVV10 by our DFT code.", "cubic_cell_side_angstrom": 10.85, "positions_angstrom": {"Al": [[2.16, 8.54, 5.8], [4.7, 1.75, 8.45], [5.75, 6.88, 9.63], [7.81, 5.49, 0.7]], "Hf": [[8.32, 1.92, 5.55], [5.26, 10.25, 6.18], [4.56, 3.45, 5.44], [0.89, 3.09, 5.44], [0.35, 2.86, 0.74], [9.52, 0.12, 10.42], [1.18, 8.44, 2.29], [2.6, 0.61, 4.37], [2.59, 4.04, 8.34], [5.51, 3.7, 10.8], [2.34, 6.07, 3.6], [5.92, 0.8, 3.47], [10.4, 0.35, 3.23], [2.44, 5.61, 0.2], [4.0, 8.47, 0.57], [6.57, 4.8, 7.37], [10.11, 5.12, 3.57], [6.25, 10.55, 10.37], [8.64, 2.79, 8.98], [3.65, 0.9, 0.9]], "O": [[6.44, 7.11, 4.02], [8.85, 1.74, 7.41], [1.21, 10.14, 3.52], [7.83, 0.99, 9.87], [5.36, 8.27, 6.56], [2.38, 9.55, 1.17], [5.34, 8.24, 1.96], [6.69, 3.3, 6.0], [0.79, 2.91, 7.66], [10.15, 6.69, 8.66], [9.84, 9.71, 8.87], [2.18, 4.39, 1.95], [6.15, 5.68, 0.07], [3.24, 9.94, 5.69], [1.87, 5.88, 8.68], [1.73, 1.25, 6.15], [9.47, 0.45, 4.88], [3.84, 4.34, 10.0], [4.19, 10.3, 10.5], [7.53, 6.06, 6.18], [0.87, 6.86, 10.84], [10.06, 0.99, 1.35], [8.15, 9.62, 0.33], [6.73, 3.54, 9.18], [8.94, 4.9, 10.32], [3.03, 7.09, 6.33], [6.85, 0.49, 5.33], [7.11, 3.9, 1.44], [0.79, 1.79, 3.82], [0.51, 6.48, 2.7], [8.39, 7.02, 1.29], [1.02, 4.89, 4.56], [1.3, 8.46, 8.89], [3.91, 0.5, 2.85], [5.88, 8.56, 10.13], [2.99, 2.74, 3.99], [7.69, 9.11, 2.84], [10.11, 9.11, 1.92], [4.48, 1.25, 5.31], [7.84, 2.03, 3.32], [7.73, 4.78, 3.74], [3.88, 6.9, 10.28], [7.42, 6.46, 8.84], [2.91, 1.86, 8.55], [2.68, 3.95, 6.29], [9.13, 6.75, 4.21], [4.28, 2.93, 1.5], [10.21, 2.07, 9.98], [6.03, 0.41, 1.44], [10.05, 3.98, 1.96], [1.33, 3.99, 10.27], [4.03, 4.9, 3.56], [1.87, 1.63, 0.97], [5.05, 6.2, 8.12], [5.54, 9.67, 4.11], [5.06, 5.45, 5.89], [9.8, 3.46, 5.07], [5.06, 1.75, 10.2], [0.66, 9.12, 6.53], [2.06, 7.95, 4.13], [4.7, 3.32, 7.6], [8.77, 4.51, 7.84], [2.82, 7.01, 1.79], [5.47, 0.24, 8.03], [5.65, 2.96, 3.58], [1.02, 0.16, 8.45]], "Si": [[8.87, 5.76, 8.91], [6.23, 8.5, 3.24], [3.44, 3.63, 2.7], [0.39, 9.54, 8.06], [1.56, 1.46, 7.74], [7.11, 3.45, 3.02], [4.59, 6.85, 6.66], [8.58, 8.6, 1.57], [7.67, 6.26, 4.62], [0.79, 6.97, 9.23]]}}, "density": {"method": "The volume that VASP's r²SCAN+rVV10 gave after the learned potential's quench.", "known_error": "It was 4% from the measured density (root mean square) in 45 oxide glasses and dense films.", "g_per_cm3": 6.52}, "thermal_conductivity": {"method": "Calculated by the harmonic theory of Allen and Feldman, in r²SCAN+rVV10 without spin, by our plane-wave PAW DFT code. That relaxed the cell's atoms again at its volume, to 0.003 eV/Å, and found its force constants by perturbation theory, at 500 eV and Γ. They were interpolated to 4×4×4 wavevectors, with the long-ranged forces of the Born charges. A mode's diffusivity sums its couplings to the others by the heat flux, and we gave that sum's delta function a Gaussian's standard deviation of 1.3 meV, which is four spacings of the lower half of the modes. The modes have Bose–Einstein statistics, and the structure is frozen at every temperature. Anharmonicity, the long free paths of sound waves, any electrons' heat and a film's interfaces are left out.", "known_error": "It usually reads low, and it failed its check on films. For about 55 bulk oxide glasses at room temperature, it gave a median 0.8 of the measured value, and 0.65 to 1.1 for eight in ten. About a quarter of those were measured as diffusivities, which we multiplied by our own heat capacities. For 19 oxide and nitride films the median was 0.8 too, but that range was 0.5 to 1.6, and it predicted the changes between one laboratory's films no better than assuming none. In–Zn and In–Ga–Zn oxides read 0.45 to 0.75, and no oxide of Hf or Zr could be checked. Other temperatures are nearly unchecked, and the cold values can be much lower still, as Si₃N₄'s was at 100 K.", "at_300_k_w_per_m_k": 0.68, "along_x_y_and_z_at_300_k_w_per_m_k": [0.665, 0.719, 0.655], "by_temperature_w_per_m_k": {"100 K": 0.328, "150 K": 0.456, "200 K": 0.553, "250 K": 0.626, "300 K": 0.68, "400 K": 0.751, "500 K": 0.793, "600 K": 0.819}}, "dielectric_response": {"method": "Perturbation theory in r²SCAN+rVV10 by our DFT code, on a shifted 2×2×2 mesh, with the ions' part from the harmonic modes at Γ. One soft mode can dominate that part in a cell.", "known_error": "These weren't themselves checked against measurements. In 356 oxide cells both constants were a median 2% above those of a method in VASP, whose static constant erred by about 25% against measured oxides. That one was 1.6 to 1.8 times too high for five of nine films with much La or Zr, and only 0.4 to 0.6 of the four highest measured constants, those of Nb₂O₅, SrTa₂O₆, LaLuO₃ and a bismuth borate.", "electronic_dielectric_constant": 3.45, "static_dielectric_constant": 11.9, "mean_born_charges_e": {"Al": 2.96, "Hf": 4.68, "O": -2.11, "Si": 3.41}}, "run_times": ["r²SCAN+rVV10 relaxation, perturbation theory with a field and Allen–Feldman sums in our DFT code (100 atoms): 684 s on 16 vCPUs (AMD EPYC)."]}